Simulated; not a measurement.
{"formula": "ZrCl4", "space_group": "P2/c", "property": "Raman spectrum", "method": {"name": "harmonic modes at Γ, from force constants by displacements in r²SCAN+rVV10, and Born charges and Raman tensors by perturbation theory in r²SCAN, with Placzek's formula for a powder's areas at 532 nm and 300 K, off resonance", "program": "The DFT code, with our own scripts for the modes, their symmetries and their areas", "known_error": "In our tests on 40 insulators, half of 110 measured Raman lines were met within 1.4%, and nine in ten within 7%; the line of largest area was the one that is measured strongest in 8 of 10 crystals (whose spectra we took from memory), and no efficiency was set against a measured one."}, "notes": ["Strongest means of largest area. Widths aren't calculated, and a narrow line may stand taller.", "Only a few kinds of bond are examined in naming a mode's motion, so it may also stretch others.", "The remaining notes are on the crystal's structure and ground state.", "The gap of a halide in r²SCAN+rVV10 is typically 25 to 35% too narrow, by our tests."], "structure": {"cell": {"a": 6.307, "b": 7.341, "c": 6.214, "beta": 109.05}, "sites": [["Zr", "2e", 0, 0.1672, 0.25], ["Cl", "4g", 0.2306, 0.1093, 0.9973], ["Cl", "4g", 0.2572, 0.3684, 0.4852]], "relaxed_in": "r²SCAN+rVV10", "starting_structure": "a measured one from the Crystallography Open Database"}, "values": {"lines_allowed_by_symmetry": 15, "strongest_line_cm-1": 405, "strongest_line_percent_of_area": 25, "strongest_line_efficiency_1e-9_per_cm_per_sr": 280, "total_efficiency_1e-9_per_cm_per_sr": 1100, "lines": [{"frequency_cm-1": 47, "symmetry": "Bg", "area_percent_of_strongest": null, "kinetic_energy_and_motion": "Cl 80%, Zr 20%"}, {"frequency_cm-1": 81, "symmetry": "Ag", "area_percent_of_strongest": 46, "kinetic_energy_and_motion": "Cl 99%"}, {"frequency_cm-1": 81, "symmetry": "Bg", "area_percent_of_strongest": 7, "kinetic_energy_and_motion": "Zr 55%, Cl 45%"}, {"frequency_cm-1": 95, "symmetry": "Bg", "area_percent_of_strongest": 6, "kinetic_energy_and_motion": "Cl 93%"}, {"frequency_cm-1": 96, "symmetry": "Ag", "area_percent_of_strongest": 51, "kinetic_energy_and_motion": "Cl 75%, Zr 25%"}, {"frequency_cm-1": 107, "symmetry": "Bg", "area_percent_of_strongest": 28, "kinetic_energy_and_motion": "Cl 98%"}, {"frequency_cm-1": 132, "symmetry": "Ag", "area_percent_of_strongest": 19, "kinetic_energy_and_motion": "Cl 61%, Zr 39%"}, {"frequency_cm-1": 140, "symmetry": "Ag", "area_percent_of_strongest": 64, "kinetic_energy_and_motion": "Cl 96%"}, {"frequency_cm-1": 147, "symmetry": "Bg", "area_percent_of_strongest": 3, "kinetic_energy_and_motion": "Zr 57%, Cl 43%"}, {"frequency_cm-1": 206, "symmetry": "Bg", "area_percent_of_strongest": 4, "kinetic_energy_and_motion": "Cl 99%; stretches Zr–Cl"}, {"frequency_cm-1": 221, "symmetry": "Ag", "area_percent_of_strongest": 11, "kinetic_energy_and_motion": "Cl 98%; stretches Zr–Cl"}, {"frequency_cm-1": 284, "symmetry": "Ag", "area_percent_of_strongest": 36, "kinetic_energy_and_motion": "Cl 94%; stretches Zr–Cl"}, {"frequency_cm-1": 306, "symmetry": "Bg", "area_percent_of_strongest": 11, "kinetic_energy_and_motion": "Cl 74%, Zr 26%; stretches Zr–Cl"}, {"frequency_cm-1": 391, "symmetry": "Bg", "area_percent_of_strongest": 9, "kinetic_energy_and_motion": "Cl 68%, Zr 32%; stretches Zr–Cl"}, {"frequency_cm-1": 405, "symmetry": "Ag", "area_percent_of_strongest": 100, "kinetic_energy_and_motion": "Cl 76%, Zr 24%; stretches Zr–Cl"}], "optical_modes_by_where_symmetry_allows_them": {"Raman": "7Ag + 8Bg", "infrared": "6Au + 6Bu"}, "mean_electronic_permittivity": 3.27}, "ground_state": {"method": "r²SCAN+rVV10", "program": "dft", "energy_above_hull_meV_per_atom": 0, "magnetic_order": "none"}, "notes_on_the_results": {"notes": ["Its lines under 50 cm⁻¹ aren't counted among the strongest, in the shares or in the efficiencies. They lie close to the laser's own line, and their areas go nearly as the inverse square of an unsure frequency. As calculated, and in percent of the strongest line above 50 cm⁻¹, the area is under 1 at 47 cm⁻¹.", "In the vibration at 405 cm⁻¹, with the largest move of an atom taken as 0.1 Å, the first-order changes of length include −0.03 to +0.13 Å for Zr–Cl (2.32 to 2.67 Å long, and changing most at 2.32).", "For the three strongest lines above 50 cm⁻¹, the sites with at least 15% of the kinetic energy are: Cl2 (76%) and Zr (24%) in the Ag line at 405 cm⁻¹; Cl2 (59%) and Cl1 (37%) in the Ag line at 140 cm⁻¹; Cl2 (56%), Zr (25%) and Cl1 (20%) in the Ag line at 96 cm⁻¹. An element's sites are numbered in the structure's order.", "A separate calculation of its harmonic spectrum, by frozen waves, found no imaginary mode at its own wavevectors."]}, "run_times": {"this_property": ["r²SCAN+rVV10 finite-difference Γ-point phonons with their ground state (10 atoms, 45 k-points): 30 s on 16 vCPUs (AMD EPYC).", "r²SCAN DFPT permittivity and Born charges with their ground state (10 atoms, 45 k-points, further k-points of its own for the field's response): 8 s on 16 vCPUs (AMD EPYC).", "r²SCAN DFPT Raman tensors and χ⁽²⁾ with their ground state (10 atoms, 3×3×3 k-mesh, further k-points of its own for the field's response): 64 s on 16 vCPUs (Intel Xeon).", "Together these used 27 vCPU-minutes."]}}